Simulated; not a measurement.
{"formula": "Mg2Pd8As", "space_group": "P4/mmm", "property": "orbital make-up of the electronic states", "method": {"name": "r²SCAN, with Löwdin's projections of the states", "program": "our DFT code", "known_error": "In our tests on 61 crystals, our DFT code and VASP agreed within 0.05 eV on a centre and 1 point on a share nine times in ten, but another choice of orbitals often changes a share by 10 to 60% of itself, and typically moves a centre by 0.1 eV, or by 0.3 for an early metal's d and 0.7 for a metal's p."}, "notes": ["Our DFT code projects the states on free atoms' orbitals, made orthogonal by Löwdin's method, and our own script averages over energy, so counts and shares are approximate.", "A shell's centre is the mean energy of the middle 80% of its filled states, over all its element's atoms, and its marks are the means around their 10% and 90% points. Its count includes its share of the bonds, so a formally empty shell has one too.", "Energies are from the Fermi level, and states are counted down to −12 eV, or −17 for As 4s and As 4p. A shell may have gaps between its marks, so its centre is a mean and needn't be a level. Weight in a distant band can pull a mark far out, and the centre too.", "Densities of states are of both spins, and are converged to about 5%, except beside narrow peaks and in dips. Those at the Fermi level are averaged over about 0.1 eV, so beside a steep edge they take in its tail.", "The rest of the states lies in shells that aren't named, such as most elements' outer s, or in no orbital, as between the atoms. Most metals' empty p shells aren't projected on, so their neighbours' counts and shares take in part of that weight."], "values": {"filled_shells": {"Pd 4d": {"electrons_per_atom": 9.4, "centre_eV": -2.62, "lower_mark_eV": -4.4, "upper_mark_eV": -0.9}, "As 4s": {"electrons_per_atom": 1.6, "centre_eV": -12.23, "lower_mark_eV": -12.9, "upper_mark_eV": -5.0}, "As 4p": {"electrons_per_atom": 3.4, "centre_eV": -4.9, "lower_mark_eV": -6.3, "upper_mark_eV": -1.0}}, "states_at_the_fermi_level_per_eV_per_atom": 0.51, "mean_states_per_eV_per_atom_in_ranges_from_the_fermi_level": {"−1.5 to 0 eV": 1.17, "−0.3 to 0 eV": 0.87, "0 to 0.3 eV": 0.39, "0 to 1.5 eV": 0.27}, "shares_at_the_fermi_level_percent": {"Pd 4d": 60, "As 4p": 6, "As 4s": 1, "the rest": 32}, "states_at_the_fermi_level_per_eV_per_atom_of_its_element": {"Pd 4d": 0.42, "As 4s": 0.076, "As 4p": 0.35}}, "structure": {"cell": {"a": 3.963, "c": 10.902}, "sites": [["Mg", "2g", 0, 0, 0.3193], ["Pd", "2e", 0, 0.5, 0.5], ["Pd", "2h", 0.5, 0.5, 0.3205], ["Pd", "4i", 0, 0.5, 0.1373], ["As", "1c", 0.5, 0.5, 0]], "relaxed_in": "r²SCAN", "starting_structure": "a calculated one, made by putting other elements into a structure from the Materials Project or the Crystallography Open Database and relaxing it with the learned potential PET-OMat"}, "ground_state": {"method": "r²SCAN", "program": "our DFT code", "energy_above_hull_meV_per_atom": 8, "magnetic_order": "none"}, "notes_on_the_results": {"notes": ["Within 1.5 eV of the Fermi level the density of states, per eV and atom and averaged over about 0.1 eV, is highest (2.05) at the lower end of that range. Within 1.5 eV of the Fermi level it is lowest (0.20) at +1.00 eV."]}, "run_times": {"this_property": ["Our DFT code, r²SCAN single point with density of states (11 atoms, 324 k-points, 1,734-point k-mesh for the density of states): 20 s on 16 vCPUs (AMD EPYC)."]}}